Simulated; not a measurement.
{"formula": "C18H32CdN6O8", "space_group": "C2", "property": "spin–orbit splittings at the band edges", "method": {"name": "r²SCAN with spin–orbit coupling", "program": "dft", "known_error": "In our tests on 11 semiconductors with no atom heavier than tellurium, r²SCAN's split-off energies were typically 5% under the measured ones (in Carrier and Wei, arXiv:cond-mat/0403409), while its gaps are usually too narrow, and its spin splittings have had only one test against measurement (Sakano et al., arXiv:1205.3005)."}, "notes": ["The bands, and so the gap, were made self-consistent with spin–orbit coupling, with no atom moved.", "Coordinates of k are in the reciprocal axes of the conventional cell.", "The remaining notes are on the crystal's structure and ground state.", "The gap in r²SCAN+rVV10 is typically 20 to 30% too narrow, by our tests."], "structure": {"cell": {"a": 25.665, "b": 5.437, "c": 8.975, "beta": 107.25}, "sites": [["N", "4c", 0.045, 0, 0.9346], ["N", "4c", 0.1371, 0.5569, 0.5467], ["N", "4c", 0.154, 0.3014, 0.8255], ["H", "4c", 0.012, 0.1436, 0.6432], ["H", "4c", 0.0151, 0.8777, 0.8812], ["H", "4c", 0.0304, 0.8294, 0.6422], ["H", "4c", 0.0703, 0.0578, 0.5866], ["H", "4c", 0.0651, 0.9175, 0.0374], ["H", "4c", 0.0997, 0.854, 0.4088], ["H", "4c", 0.1123, 0.8956, 0.8612], ["H", "4c", 0.1278, 0.3761, 0.5488], ["H", "4c", 0.1485, 0.8117, 0.2111], ["H", "4c", 0.1674, 0.145, 0.7849], ["H", "4c", 0.1758, 0.6468, 0.9156], ["H", "4c", 0.1829, 0.5463, 0.307], ["H", "4c", 0.1952, 0.8384, 0.4007], ["H", "4c", 0.2334, 0.1347, 0.1544], ["H", "4c", 0.239, 0.9252, 0.0092], ["H", "4c", 0.2519, 0.3212, 0.7971], ["Cd", "2a", 0, 0.3339, 0], ["C", "4c", 0.0464, 0.0164, 0.6657], ["C", "4c", 0.0748, 0.5134, 0.2862], ["C", "4c", 0.0804, 0.0358, 0.8362], ["C", "4c", 0.1071, 0.2887, 0.8637], ["C", "4c", 0.1179, 0.6769, 0.3955], ["C", "4c", 0.1643, 0.7208, 0.3239], ["C", "4c", 0.1661, 0.6733, 0.6749], ["C", "4c", 0.1838, 0.5267, 0.8273], ["C", "4c", 0.2448, 0.4735, 0.8679], ["O", "4c", 0.0428, 0.6245, 0.1697], ["O", "4c", 0.0747, 0.2885, 0.3106], ["O", "4c", 0.0864, 0.4652, 0.9113], ["O", "4c", 0.1802, 0.8916, 0.6753]], "relaxed_in": "r²SCAN+rVV10", "starting_structure": "a measured one from the Crystallography Open Database"}, "values": {"r²SCAN_gap_without_the_coupling_eV": 5.11, "r²SCAN_gap_with_the_coupling_eV": 5.1, "valence_top_at": "near k = (0.5, 0, −0.42)", "conduction_bottom_at": "near k = (0.94, 0.39, −0.5)", "valence_spin_splitting_meV": 3, "valence_spin_splitting_coefficient_α_eV_Å": "under 0.05", "conduction_spin_splitting_meV": 0}, "ground_state": {"method": "r²SCAN+rVV10", "program": "dft", "energy_above_hull_meV_per_atom": 110, "magnetic_order": "none"}, "notes_on_the_results": {"notes": ["Without the coupling, neither edge is a threefold level that lies clear of the other bands, so no split-off energy is given.", "Spins at the valence edge: the band's two branches lie 2.7 meV apart. The edge lies 0.125 Å⁻¹ from the zone-boundary point k = (1, 0, −0.5), where time reversal makes them meet, and 1.7 meV higher than the band there. Near that point they have no splitting that is linear in k, or one with a coefficient under 0.05 eV Å. The fit gives about 0.025, which is too small to be resolved here.", "Spins at the conduction edge: the band's two branches lie within 1 meV of each other. The edge lies 0.172 Å⁻¹ from the zone-boundary point k = (0.5, 0.5, −0.5), where time reversal makes them meet, and 13 meV lower than the band there. That is more than the splitting, so the edge has been moved by something else, and no linear coefficient describes it."]}, "run_times": {"this_property": ["r²SCAN single point, 2 runs (65 atoms): 12 s (15 k-points) and 27 s (80 k-points) on 16 vCPUs (AMD EPYC).", "r²SCAN single point with band energies, 3 runs (65 atoms, 15 k-points): from 21 s (bands at 25 k-points) to 44 s (bands at 44 k-points) on 16 vCPUs (AMD EPYC), summing to 95 s.", "r²SCAN+SOC single point with band energies (65 atoms, 15 k-points, with a search for the band edges over many further k-points): 2.2 min on 16 vCPUs (AMD EPYC).", "Together these used 71 vCPU-minutes."]}}